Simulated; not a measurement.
{"formula": "MgSn2O3", "space_group": "Pnma", "property": "dielectric response", "method": {"name": "r²SCAN perturbation theory, at 0 K", "program": "dft", "known_error": "In our tests against measurements, in r²SCAN, electronic permittivities of main-group and closed-shell compounds were typically 4% too high (65 crystals), and static ones under 20 were 4% off (85, mostly measured at room temperature)."}, "notes": ["In our tests on crystals that have gaps under 1.5 eV and no Pb or Bi, the electronic permittivity was up to 40% off.", "The indices and the reflectance, at normal incidence, hold well below the gap and above the vibrations, and the polarisability is by Clausius and Mossotti's relation. A single permittivity is a mean over directions, and the single index and the reflectance follow from the mean electronic permittivity. The principal indices are listed lowest first, and the birefringence is their spread.", "Tensors have x along a and y in the plane of a and b, and a Born tensor is that of the atom at its site's listed position, with a row for each direction of the field. An element's sites are numbered in the structure's order.", "The listed frequencies are harmonic, at Γ and transverse, with each degenerate set given once. Stability away from Γ wasn't calculated.", "The values leave out spin–orbit coupling.", "The remaining notes are on the crystal's structure and ground state.", "The gap in r²SCAN is typically 20 to 30% too narrow, by our tests."], "caution": "Some of these results are doubtful; see the notes after them.", "values": {"static_permittivity": 16.0, "electronic_permittivity": 6.43, "ionic_permittivity": 9.62, "refractive_index": 2.54, "principal_refractive_indices": [2.265, 2.615, 2.708], "birefringence": 0.443, "reflectance_below_the_gap": 0.189, "electronic_polarisability_Å3_per_formula_unit": 14.5, "static_permittivity_tensor": [[12.5, 0, 0], [0, 20.5, 0], [0, 0, 15.2]], "electronic_permittivity_tensor": [[5.13, 0, 0], [0, 7.33, 0], [0, 0, 6.84]], "born_charges_e": [{"site": "Mg", "mean": 2.2, "tensor": [[2.04, 0, -0.05], [0, 1.84, 0], [-0.39, 0, 2.72]]}, {"site": "Sn1", "mean": 2.83, "tensor": [[3.26, 0, -0.31], [0, 3.0, 0], [0.15, 0, 2.23]]}, {"site": "Sn2", "mean": 2.77, "tensor": [[2.24, 0, -0.03], [0, 3.95, 0], [0.15, 0, 2.13]]}, {"site": "O1", "mean": -2.66, "tensor": [[-1.66, 0, -0.21], [0, -3.82, 0], [-0.67, 0, -2.51]]}, {"site": "O2", "mean": -2.7, "tensor": [[-3.33, 0, 0.08], [0, -3.3, 0], [0.27, 0, -1.46]]}, {"site": "O3", "mean": -2.44, "tensor": [[-2.54, 0, 0.43], [0, -1.67, 0], [0.49, 0, -3.11]]}], "infrared_active_frequencies_cm-1": [41, 78, 85, 91, 96, 101, 130, 206, 223, 228, 248, 278, 315, 332, 353, 372, 374, 382, 395, 399, 430, 447, 487, 535, 557, 564, 565], "permittivity_that_each_adds": [0.74, 0.0, 0.15, 0.32, 0.07, 0.2, 0.08, 1.86, 0.07, 0.09, 0.24, 0.71, 0.0, 1.03, 0.0, 1.09, 0.86, 0.0, 1.13, 0.61, 0.03, 0.01, 0.12, 0.1, 0.0, 0.07, 0.02], "other_optical_frequencies_cm-1": [56, 60, 63, 67, 81, 84, 90, 93, 115, 116, 117, 117, 176, 178, 211, 219, 230, 231, 238, 252, 271, 317, 319, 319, 333, 357, 357, 373, 383, 412, 440, 448, 453, 453, 487, 500, 542, 547, 564, 566, 566, 569], "highest_polar_longitudinal_frequency_cm-1": 585}, "structure": {"cell": {"a": 6.298, "b": 3.62, "c": 16.485}, "sites": [["Mg", "4c", 0.2205, 0.25, 0.1681], ["Sn", "4c", 0.2677, 0.25, 0.5037], ["Sn", "4c", 0.3571, 0.25, 0.8326], ["O", "4c", 0.0409, 0.25, 0.2675], ["O", "4c", 0.088, 0.25, 0.0513], ["O", "4c", 0.1771, 0.25, 0.6346]], "relaxed_in": "r²SCAN", "starting_structure": "a calculated one from the Open Quantum Materials Database"}, "ground_state": {"method": "r²SCAN", "program": "dft", "energy_above_hull_meV_per_atom": 101, "magnetic_order": "none"}, "notes_on_the_results": {"notes": ["The k-mesh may be coarse for the vibrations. It wasn't refined further, since a small error in their forces would change the static permittivity by under 4%.", "Of the 9.62 that the ions add to the mean permittivity, 1.86 comes from the vibration at 206 cm⁻¹ (kinetic energy 40% Mg, 39% O and 22% Sn), 1.13 from that at 395 cm⁻¹ (86% O) and 1.09 from that at 372 cm⁻¹ (86% O). The lowest vibration that adds 0.1 or more is at 41 cm⁻¹ (85% Sn), and adds 0.74. The polar vibrations' mean frequency, weighted by what each adds and taken over inverse squares, is 124 cm⁻¹.", "The lowest optical vibration's kinetic energy is 85% Sn, and the highest one's 66% O and 34% Mg.", "The structure's symmetry forbids piezoelectricity."]}, "run_times": {"this_property": ["r²SCAN DFPT Γ-point phonons, permittivity and Born charges with their ground state (24 atoms, 48 k-points, 231-point k-mesh for the density and further k-points of its own for the field's response): 4.8 min on 16 vCPUs (AMD EPYC)."]}}